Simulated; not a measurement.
{"formula": "ErPt3", "space_group": "Pm-3m", "property": "relaxed structure and ground state", "method": {"name": "vdW-DF3-opt2", "program": "VASP 6.6.1", "in_general": "The crystal is relaxed with density functional theory in VASP, a plane-wave PAW code, using vdW-DF3-opt2, a nonlocal van der Waals functional, with spin. DFT starts from a learned potential's guess (PET-MAD or PET-OMat) where that lies near the starting structure, and from the starting structure too where the guess goes far. A few collinear magnetic orders are tried wherever a moment survives, and the relaxation keeps the starting symmetry unless such an order lowers it. All this is at 0 K, for perfectly ordered crystals, without zero-point energy, spin–orbit coupling or a Hubbard U. VASP gives the energies, forces and stresses, and our own optimiser moves the atoms and the cell, with the stress corrected for the finite cutoff.", "caveats": ["Holding 4f in the core can leave false steps in formation energy against La and Lu, which keep it in the valence. We haven't measured them in vdW-DF3-opt2. A frozen 4f shell overstates the lanthanides' contraction. In our r²SCAN tests against measured cells, insulators' volumes were typically 2% too large with Pr or Nd and 1 to 2% too small with Dy to Tm, against 0.5% too large with Y, La or Lu.", "Our PAW files hold the 4f electrons of Er in the core, as those of a trivalent ion, so its 4f moments and levels are left out unless a method treats that shell by name."]}, "notes": ["Er is calculated as trivalent, with its 4f electrons held in the core, so their moment and levels are left out.", "Holding 4f in the core can leave false steps in formation energy against La and Lu, which keep it in the valence. We haven't measured them in vdW-DF3-opt2. A frozen 4f shell overstates the lanthanides' contraction. In our r²SCAN tests against measured cells, insulators' volumes were typically 2% too large with Pr or Nd and 1 to 2% too small with Dy to Tm, against 0.5% too large with Y, La or Lu."], "structure": {"cell": {"a": 4.068}, "sites": [["Er", "1a", 0, 0, 0], ["Pt", "3c", 0, 0.5, 0.5]], "relaxed_in": "vdW-DF3-opt2", "starting_structure": "a measured one from the Crystallography Open Database", "before_relaxation": {"space_group": "Pm-3m", "cell": {"a": 4.052}, "sites": [["Er", "1a", 0, 0, 0], ["Pt", "3c", 0, 0.5, 0.5]]}}, "values": {"volume_Å3_per_atom": 16.83, "density_g_per_cm3": 18.56, "formation_energy_eV_per_atom": -1.094, "band_gap_eV": 0.0, "magnetic_order_without_4f_moments": "none"}, "measured": ["Measured at an unlisted temperature: a = 4.052 Å (Erdmann and Keller, Journal of Solid State Chemistry 7, 40, 1973; COD 1524324). The relaxed volume is 1.2% larger."], "notes_on_the_results": {"notes": ["Relaxed ErPt₃: space group Pm-3m, 4 atoms in the primitive cell, 16.83 Å³ per atom, 18.56 g/cm³", "Neighbours: Er has 12 Pt at 2.88 Å [cuboctahedron]. Pt has 4 Er at 2.88 Å and 8 Pt at 2.88 Å [cuboctahedron].", "Formation energy: −1.094 eV per atom, from hcp Er (space group P6_3/mmc) and fcc Pt (space group Fm-3m).", "Magnetism: no moments. No lower state came from starting with parallel spins. Er's 4f moment is left out, since its 4f electrons are held in the core.", "Band gap (vdW-DF3-opt2): none, so it is a metal. The density of states at the Fermi level, averaged over about 0.1 eV, is 0.77 per eV per atom."]}, "run_times": {"this_calculation": ["The learned potential PET-OMat, first guess at the structure, which DFT may not use (4 atoms): 12 s on 4 vCPUs (Intel Xeon).", "VASP, vdW-DF3-opt2 single point, 3 runs (4 atoms, light settings): from 14 s (5×5×5 k-mesh, spin-polarised) to 24 s (500 k-points, spin-polarised) on 16 vCPUs, summing to 56 s.", "The learned potential PET-OMat, finite-difference Hessian to precondition DFT's relaxation, 2 runs (4 atoms): 7 to 8 s each on 4 vCPUs (Intel Xeon).", "VASP, vdW-DF3-opt2 relaxation, 2 runs (4 atoms, 3 steps): 46 s (250 k-points) and 2.0 min (13×13×13 k-mesh) on 16 vCPUs (AMD EPYC).", "VASP, vdW-DF3-opt2 single point with band energies (4 atoms, 686 k-points, bands at 78 k-points): 37 s on 16 vCPUs (AMD EPYC).", "Together these used 71 vCPU-minutes."]}}